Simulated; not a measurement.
{"formula": "La4PS3", "space_group": "Pm-3m", "property": "plasma frequency and Fermi velocity", "method": {"name": "r²SCAN+rVV10", "program": "The DFT code and BoltzTraP2 26.3.1", "known_error": "In our tests on 28 metals, its plasma frequencies missed the measured ones by 13% in the median and were mostly too high, most of all in the magnets Fe and FeSn, at 1.7 and 2.6 times the measured."}, "notes": ["BoltzTraP2 interpolated the bands from 110 irreducible k-points. The sums over the Fermi surface are at 300 K, without spin–orbit coupling. The plasma frequency is Drude's, unscreened. All electrons are taken to have one mean free path λ, which isn't calculated. Correlations that make electrons heavier are left out."], "values": {"plasma_frequency_eV": 4.84, "rms_fermi_velocity_1e5_m_per_s": 7.28, "resistivity_times_mean_free_path_1e-16_ohm_m2": 15.5}, "structure": {"cell": {"a": 5.911}, "sites": [["La", "1a", 0, 0, 0], ["La", "3c", 0, 0.5, 0.5], ["P", "1b", 0.5, 0.5, 0.5], ["S", "3d", 0.5, 0, 0]], "relaxed_in": "r²SCAN+rVV10", "starting_structure": "a calculated one from the Alexandria database"}, "ground_state": {"method": "r²SCAN+rVV10", "program": "dft", "energy_above_hull_meV_per_atom": 0, "magnetic_order": "none"}, "notes_on_the_results": {"notes": ["On their own k-mesh, these sums have 0.44 states per eV and atom at the Fermi level."]}, "run_times": {"this_property": ["r²SCAN+rVV10 single point with band energies, 2 runs (8 atoms, 256 k-points): 11 s (bands at 28 k-points) and 13 s (bands at 56 k-points) on 4 vCPUs (AMD EPYC).", "r²SCAN+rVV10 single point with band energies, 3 runs (8 atoms, 256 k-points): from 4 s (bands at 110 k-points) to 14 s (bands at 320 k-points) on 16 vCPUs (AMD EPYC), summing to 27 s.", "BoltzTraP2, band interpolation and Boltzmann transport, 3 runs (8 atoms, 6 bands): from 5 s (110 irreducible k-points) to 6 s (56 irreducible k-points) on 4 vCPUs (AMD EPYC), summing to 17 s.", "Together these used 9.9 vCPU-minutes."]}}